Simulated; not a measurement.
{"formula": "Cs2CuCl4", "space_group": "Pnma", "property": "relaxed structure and ground state", "method": {"name": "r²SCAN", "program": "VASP 6.6.1", "in_general": "The crystal is relaxed with density functional theory in VASP, a plane-wave PAW code, using r²SCAN, a meta-GGA functional, with spin. DFT starts from a learned potential's guess (PET-MAD or PET-OMat) where that lies near the starting structure, and from the starting structure too where the guess goes far. A few collinear magnetic orders are tried wherever a moment survives, and the relaxation keeps the starting symmetry unless such an order lowers it. All this is at 0 K, for perfectly ordered crystals, without zero-point energy, spin–orbit coupling, a Hubbard U or long-range dispersion forces. VASP gives the energies, forces and stresses, and our own optimiser moves the atoms and the cell, with the stress corrected for the finite cutoff."}, "structure": {"cell": {"a": 9.82, "b": 7.623, "c": 12.352}, "sites": [["Cs", "4c", 0.0095, 0.25, 0.1722], ["Cs", "4c", 0.1326, 0.25, 0.6039], ["Cu", "4c", 0.231, 0.25, 0.9179], ["Cl", "4c", 0.0068, 0.25, 0.8783], ["Cl", "4c", 0.3472, 0.25, 0.0749], ["Cl", "8d", 0.2094, 0.0145, 0.3581]], "relaxed_in": "r²SCAN", "starting_structure": "a measured one from the Crystallography Open Database", "before_relaxation": {"space_group": "Pnma", "cell": {"a": 9.76, "b": 7.609, "c": 12.397}, "sites": [["Cs", "4c", 0.0056, 0.25, 0.1748], ["Cs", "4c", 0.134, 0.25, 0.6032], ["Cu", "4c", 0.2305, 0.25, 0.9181], ["Cl", "4c", 0.0054, 0.25, 0.8812], ["Cl", "4c", 0.343, 0.25, 0.0751], ["Cl", "8d", 0.2063, 0.0112, 0.3556]]}}, "values": {"volume_Å3_per_atom": 33.02, "density_g_per_cm3": 3.38, "formation_energy_eV_per_atom": -1.656, "cohesive_energy_eV_per_atom": 3.14, "band_gap_eV": 0.87, "least_direct_gap_eV": 0.87, "magnetic_order": "antiferromagnetic", "net_spin_moment_μB_per_formula_unit": 0.0, "largest_atomic_spin_moment_μB": 0.58}, "measured": ["Measured at an unlisted temperature: a = 9.760 Å, b = 7.609 Å and c = 12.397 Å (McGinnety, Journal of the American Chemical Society 94, 8406, 1972; COD 4124510). The relaxed volume is 0.4% larger. In the measured cell, the relaxed fractional coordinates put every atom within 0.05 Å of its measured place."], "notes_on_the_results": {"notes": ["Relaxed Cs₂CuCl₄: space group Pnma, 28 atoms in the primitive cell, 33.02 Å³ per atom, 3.38 g/cm³", "Neighbours: Cs1 has 9 Cl at 3.47 to 3.87 Å and 1 Cu at 3.82 Å. Cs2 has 11 Cl at 3.57 to 4.04 Å and 2 Cu at 3.95 and 4.00 Å. Cu has 4 Cl (2 at 2.23, 1 at 2.25 and 1 at 2.26 Å) [CuCl₄, with angles of 99, 101, 130 and 133°]. Cl1 has 1 Cu at 2.26 Å and 5 Cs at 3.61 to 3.87 Å. Cl2 has 1 Cu at 2.25 Å and 5 Cs at 3.51 to 3.83 Å. Cl3 has 1 Cu at 2.23 Å and 5 Cs at 3.47 to 4.04 Å.", "DFT ends in this structure both from the starting structure and from a learned potential's guess.", "Formation energy: −1.656 eV per atom, from bcc Cs (space group Im-3m), fcc Cu (space group Fm-3m) and Cl₂ molecules.", "Magnetism: undecided, since the lowest states are too close to rank with confidence. One has a net moment of 1.0 μB per formula unit, and the results here are for another, which is antiferromagnetic, with no net moment. Spins are opposed in all of the Cu–Cu pairs at 6.26 Å and in none at 6.43 Å. The spins form alternating (010) layers, 3.8 Å apart. The moments within atomic spheres, whose radii are about 0.4 of each atom's shortest bond and so grow with it, are Cu ±0.58, Cl1 ±0.07, Cl2 ±0.08, Cl3 ±0.07 μB. With these spins parallel, the net moment is 1.00 μB per formula unit, which counts the spin outside the spheres too.", "No state is clearly lower than this one, of those found from ten collinear starts. On the structure relaxed from parallel spins, rougher runs with fewer k-points give the states these energies in meV per Cu, by the share of Cu–Cu pairs that are opposed: half at 6.26 Å and half at 6.43 Å, −1.0; half at 6.26 Å and all at 6.43 Å, −1.0; half at 6.26 Å and none at 6.43 Å, −1.0; all at 6.26 Å and half at 6.43 Å, −0.9; this order (all at 6.26 Å and none at 6.43 Å), −0.4; parallel, 0. With the full k-points, and relaxed only where that promised a gain, this state lies 0.4 meV per Cu below parallel spins. Relaxing this order promised next to no gain, so its structure is the one to which the parallel start relaxed. The gap depends on the order: in r²SCAN and on the same k-points, the other state, with a net moment of 1.0 μB per formula unit, has a gap that is 0.08 eV narrower. In the rougher runs, an opposed order at −1.0 meV per Cu has a gap in r²SCAN that is 0.18 eV wider than parallel spins'. The list leaves out further states, from −0.8 up.", "Band gap (r²SCAN): 0.87 eV, direct, at Γ."]}, "run_times": {"this_calculation": ["The learned potential PET-MAD, first guess at the structure, which DFT may not use (28 atoms): 10 s on 4 vCPUs (AMD EPYC).", "VASP, r²SCAN single point, 6 runs (28 atoms, light settings): from 7.2 min (12 k-points) to 21 min (12 k-points, spin-polarised) on 4 vCPUs, summing to 1.7 h.", "VASP, r²SCAN single point, 12 runs (spin-polarised): from 6.0 min (28 atoms, 16 k-points, light settings) to 37 min (56 atoms, 8 k-points, light settings) on 16 vCPUs (AMD EPYC), summing to 4.4 h.", "VASP, r²SCAN single point (56 atoms, 16 k-points, spin-polarised): 76 min on 32 vCPUs (Intel Xeon).", "The learned potential PET-OMat, finite-difference Hessian to precondition DFT's relaxation, 2 runs (28 atoms): 11 to 12 s each on 4 vCPUs (AMD EPYC).", "VASP, r²SCAN relaxation, 2 runs (28 atoms, spin-polarised): 27 min (8 k-points, 3 steps) and 61 min (12 k-points, 7 steps) on 16 vCPUs (AMD EPYC).", "VASP, r²SCAN single point with band energies (28 atoms, 32 k-points, bands at 72 k-points, spin-polarised): 57 min on 16 vCPUs (AMD EPYC).", "Together these used 156 vCPU-hours."]}}